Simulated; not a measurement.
{"formula": "GdSi", "space_group": "Pnma", "property": "Bader charges", "method": {"name": "r²SCAN, with Bader's analysis of the density", "program": "our DFT code", "known_error": "In our tests on over 100 crystals, our DFT code's and VASP's mean charges of an element differed by 0.01 e in the median, and by about 0.3 e at most, in perchlorates, where our DFT code's match a calculation with all the electrons."}, "notes": ["A Bader charge is not an oxidation state: in a salt it's usually smaller, and in an alloy it also counts how the atoms share the space.", "Our own script averages the atoms' charges, and gives any maximum of the density on a bond between two like atoms of a non-metal or metalloid to those atoms.", "Electrons between the atoms, as in an electride, count as an atom's unless the density has a maximum there.", "The remaining notes are on the crystal's structure and ground state.", "A real form can lie above another if it is made at high pressure or temperature. DFT can also misrank two forms, as r²SCAN puts rutile above anatase, and hcp Co above bcc.", "r²SCAN can choose the wrong magnetic order in a metal."], "caution": "The crystal's structure or ground state is in some doubt; see the notes after the results.", "values": {"mean_charges_e": {"Gd": 1.31, "Si": -1.31}, "mean_basin_volumes_Å3": {"Gd": 19.6, "Si": 25.1}}, "structure": {"cell": {"a": 8.016, "b": 3.869, "c": 5.76}, "sites": [["Gd", "4c", 0.1788, 0.25, 0.1143], ["Si", "4c", 0.037, 0.25, 0.6248]], "relaxed_in": "r²SCAN", "starting_structure": "a measured one from the Crystallography Open Database"}, "ground_state": {"method": "r²SCAN", "program": "our DFT code", "energy_above_hull_meV_per_atom": 13, "magnetic_order": "antiferromagnetic", "kind_of_order_is_decided_in_this_method": false}, "notes_on_the_results": {"notes": ["The remaining notes are on the crystal's structure and ground state.", "The crystal lies 13 meV per atom above another structure of this formula, one built by analogy with a form of YSi, in space group Cmcm.", "The magnetic order is undecided, since the lowest states are too close to rank with confidence."]}, "run_times": {"this_property": ["Our DFT code, r²SCAN single point with Bader charges (16 atoms, 280 k-points, spin-polarised): 52 s on 16 vCPUs (AMD EPYC)."]}}